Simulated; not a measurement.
{"formula": "CoAs", "space_group": "P6_3/mmc", "property": "optical response and colour of a metal", "method": {"name": "r²SCAN", "program": "dft", "known_error": "In our tests on 21 metals, its reflectance near 633 nm missed the measured one by 4 percentage points in the median, but by 19 to 28 in copper, TiN and AuAl₂, and in an earlier test by 38 in VN."}, "notes": ["The spectrum is that of independent particles, without local fields or spin–orbit coupling. The free electrons' damping isn't calculated, but taken as 0.1 eV. The transitions between bands are smeared by 0.1 eV, and their lifetimes, which would smooth peaks and dips, are left out.", "A reflectance is a flat surface's at normal incidence, and the colour is that of its mirror reflection in daylight. They and ε are means over polarisations. The film is free-standing and has that mean ε, and the sunlight is AM1.5G. The sphere is far smaller than the wavelength, and a value for a range is a mean over photon energy. The dip is the lowest clear local minimum from 390 to 750 nm, and its place is only rough.", "These are the figures of the magnetic order that is given, and can change much with that order. The plasma energy and colour can be far off if the moments are false. Its magnetic order, with its orbitals, has less symmetry than the structure, and so adds to any difference between polarisations. Domains, or warmth, would average that part out.", "The lowest plasmon is taken as the first energy at which ε₁ rises through zero with an ε₂ under 2, or under 5 if that zero is sharp. The strongest peak of energy loss can lie far higher. Over 8 eV ε₁ often grazes zero, so the plasmon can be many eV wide, and another zero could have counted. Its energy hasn't been tested against measurement.", "The remaining notes are on the crystal's structure and ground state.", "r²SCAN puts the magnetic metals Cr, Fe and Co too low in energy beside many of their compounds, so one that has been made can seem unstable, most of all where that element is among its competing phases."], "caution": "The crystal's structure or ground state is in some doubt; see the notes after the results.", "values": {"unscreened_plasma_energy_of_free_electrons_eV": 4.5, "polarisation_of_plasmon_and_onset": "across c", "lowest_plasmon_eV": 8.23, "interband_onset_eV": null, "reflectance_percent": {"450 nm": 34, "550 nm": 50, "633 nm": 54, "650 nm": 56}, "permittivity_at_633_nm": {"ε1": -4.0, "ε2": 14}, "dip_in_reflectance": {"wavelength_nm": 410, "reflectance_percent": 32}, "interband_ε2": {"0.5 eV": 81, "0.75 eV": 50, "1 eV": 33, "1.25 eV": 27, "1.5 eV": 23, "2 eV": 14, "3 eV": 7.7, "5 eV": 16}, "plasmonic_quality_−ε1/ε2_at_633_nm": 0.29, "colour_CIELAB": {"L*": 76, "a*": -1, "b*": 16, "C*": 16}, "sunlight_absorbed_by_an_opaque_piece_percent": 42, "daylight_through_a_10_nm_film_percent": 35, "width_of_hyperbolic_range_eV": null, "absorption_of_a_small_sphere_in_water_um2_per_um3": {"400 to 700 nm": 19, "700 to 1350 nm": 5.7}, "mean_interband_ε2_from_800_to_2500_nm": 39}, "structure": {"cell": {"a": 3.541, "c": 4.989}, "sites": [["Co", "2a", 0, 0, 0], ["As", "2c", "1/3", "2/3", 0.25]], "relaxed_in": "r²SCAN", "starting_structure": "a calculated one from the Materials Project"}, "ground_state": {"method": "r²SCAN", "program": "dft", "energy_above_hull_meV_per_atom": 43, "magnetic_order": "antiferromagnetic"}, "notes_on_the_results": {"notes": ["The free electrons' plasma energy is 4.50 eV (4.6 across c and 4.2 along c). The plasmon is given for light polarised across c, where the crystal conducts best. That polarisation's ε₁ first rises through zero at 2.58 eV, but with an ε₂ of 9.3 that is too damped to count as a plasmon. The lowest zero that is sharp, or has little loss, is the plasmon at 8.23 eV.", "Up to 8 eV, the mean ε₂ of the transitions between bands has a local peak of 18 at 4.5 eV. For light polarised across c, the ε₂ of the transitions between bands is already over 1 at 0.3 eV, the lowest energy that is looked at, so no onset is given. A clear window, in which it stays under 1 just above the plasmon, is looked for only where the plasmon lies under 5 eV.", "At 633 nm, by axis, ε is −6.9 + 15i across c and 1.6 + 13i along c. Depending on the polarisation, it reflects 60% across c and 44% along c, a contrast of 17 points by the unrounded values.", "Between 0.5 and 5 eV, a small sphere of it in water absorbs with its most prominent peak at 2.56 eV, where its cross-section for each volume is 25 μm² per μm³ and ε is 0.29 + 8.8i for the polarisation that absorbs most. By 5 eV that cross-section has risen further, to 34. The sphere's plasmon needs ε₁ near −3.5 and a small ε₂.", "From 1.85 eV to 2.65 eV, ε₁ is negative for one polarisation and positive for another, and that is the widest of several such stretches. But to count as hyperbolic it has to be larger in size than ε₂ in both, and no such range is 0.05 eV wide. Within that stretch it comes nearest at 2.50 eV, where ε is −1.1 + 9.7i across c and 1.4 + 9.1i along c.", "The order of its spins splits polarisations that the structure makes alike, so its contrast between polarisations and any hyperbolic range may owe something to that order, and aren't given as values.", "The remaining notes are on the crystal's structure and ground state.", "Another structure of this formula, a measured one (COD 9007662) in space group Pnma, lies 26 meV per atom below the crystal.", "DFT often gives a metal weak moments that the real one lacks, so this one's may not be real.", "In its magnetic order, a distortion strains the crystal by up to 0.2%, which is averaged out in the structure that is given."]}, "run_times": {"this_property": ["r²SCAN single point with independent-particle optics (8 atoms, 2,600 k-points, 55 empty bands, spin-polarised): 32 min on 16 vCPUs (AMD EPYC)."]}}